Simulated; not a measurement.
{"material": "amorphous Si₅₀Se₅₀", "family": "selector and phase-change alloys", "design": {"base": "Se", "second": "Si", "second_percent": 50, "third": null, "third_percent": 0, "fourth": null, "fourth_percent": 0}, "nominal_atomic_percent": {"Se": 50.0, "Si": 50.0}, "method": "One cell of this glass, which learned potentials quenched from the melt and DFT then relaxed. One cell's values scatter about the glass's. The melts were cooled under a load, which was chosen to bring six trial glasses near their measured densities. So fast a quench leaves more disorder than a real glass has, and the composition may really crystallise or unmix. VASP then calculated the cells in r²SCAN+rVV10 at one k-point, without spin. A learned potential proposes how the ions follow a strain or a field, and directions in which it slides are pinned. That can leave one cell's modulus a fifth too high. The moduli are Voigt's averages, an upper bound. Neighbours are counted within 0.4 Å of the sum of their covalent radii but not across four-membered rings, and their means are over the atoms. The mean bond length averages each kind of bond's median. The formation energy is from the elements' crystals and molecules, with no correction. The electrons' responses are plain r²SCAN's. The spectrum is of independent electrons on a finer mesh, with the empty bands raised by HSE06's shift. Tauc's line is fitted where α is 100,000 to 400,000 per cm. The index is at 1550 nm, from that spectrum alone. The index leaves out the defects' absorption, below the Tauc gap or under 0.25 eV in r²SCAN. A nearly gapless cell's index can be a fifth from the others'.", "check_against_measurements": {"summary": "Against measurements on chalcogenide films and glasses, this method's mean error, and its root-mean-square error in a change, were: density 3% low and 4% (32 cases, and 1 with no value); Young's modulus 14% low and 20% (32 cases); index 7% high and 11% (18 cases); dielectric constant κ 4% high and 24% (8 cases, and 2 with no value); Tauc gap 22% low and 29% (27 cases). Over amorphous materials of all sorts, they were 1% high and 2% for 50 bond lengths, and 1% high and 13% for 53 coordination numbers. Between like materials the Tauc gap did no better than predicting no change. There were too few cases to judge dielectric constant κ. No formation energy or thermal conductivity was compared.", "properties": {"density": {"bar": "met", "least_change_taken_as_resolved": "10%"}, "Young's modulus": {"bar": "missed, with an error in a change of 20%, against a bar of 13% and 44% for predicting no change", "least_change_taken_as_resolved": "22%"}, "refractive index": {"bar": "missed, with an error in a change of 11%, against a bar of 3.5% and 22% for predicting no change", "least_change_taken_as_resolved": "13%"}, "mean bond length": {"bar": "missed, with an error in a change of 2.7% among films, against a bar of 2% and 22% for predicting no change", "least_change_taken_as_resolved": "4%"}, "mean coordination number": {"bar": "missed, with an error in a change of 13% (15% among films), against a bar of 10% and 69% for predicting no change", "least_change_taken_as_resolved": "17%"}}, "failed": {"Tauc gap, between like materials": "an error in a change of 29%, against a bar of 9% and 24% for predicting no change"}}, "atoms_in_the_cell": {"Se": 50, "Si": 50}, "density_g_per_cm3": 3.132, "youngs_modulus_gpa": 32.276, "mean_coordination": 3.0, "mean_bond_length_angstrom": 2.323, "formation_energy_ev_per_atom": -0.228, "static_dielectric_constant": 8.862, "refractive_index": 2.501, "tauc_gap_ev": 1.979, "bulk_modulus_gpa": 19.944, "shear_modulus_gpa": 13.117, "electronic_dielectric_constant": 6.085, "hse06_gap_between_levels_at_gamma_ev": 0.619, "failures": [], "structure_from_the_learned_potential": {"cubic_cell_side_angstrom": 14.08, "positions_angstrom": {"Se": [[8.102, 3.782, 13.178], [1.464, 13.166, 0.199], [11.443, 10.5, 7.506], [12.434, 11.679, 0.347], [9.879, 0.547, 7.906], [4.893, 10.443, 4.47], [4.052, 5.411, 3.499], [0.839, 10.464, 9.301], [12.428, 6.459, 12.907], [11.722, 13.73, 11.115], [9.247, 5.56, 1.916], [5.88, 6.006, 7.238], [7.118, 10.694, 11.098], [2.597, 8.074, 6.757], [6.68, 7.56, 4.045], [12.397, 3.201, 7.253], [2.381, 13.709, 10.989], [2.018, 12.307, 3.79], [7.42, 2.81, 6.284], [11.277, 3.469, 13.996], [6.321, 3.023, 2.439], [7.461, 3.081, 9.793], [4.768, 0.012, 5.864], [4.254, 11.16, 12.846], [7.488, 11.646, 6.322], [6.929, 10.804, 1.447], [1.058, 6.806, 9.894], [9.258, 8.465, 13.246], [4.266, 11.352, 8.355], [0.306, 2.392, 12.393], [12.75, 0.63, 1.306], [8.525, 13.778, 3.37], [3.718, 1.888, 13.863], [12.082, 5.303, 4.134], [11.326, 1.597, 4.327], [7.232, 6.649, 10.856], [13.751, 10.391, 5.051], [0.756, 9.042, 0.714], [9.98, 7.755, 9.586], [0.775, 6.942, 3.954], [6.238, 6.535, 0.61], [4.814, 13.561, 2.212], [0.36, 3.702, 1.99], [4.134, 4.524, 9.989], [11.95, 8.299, 1.849], [6.367, 0.02, 9.123], [12.906, 6.853, 7.5], [10.136, 10.544, 4.294], [7.096, 0.207, 13.928], [11.054, 4.069, 10.641]], "Si": [[4.27, 5.313, 12.147], [11.147, 3.584, 5.376], [13.343, 2.581, 0.338], [1.546, 5.274, 0.809], [8.579, 13.608, 9.504], [5.079, 4.762, 1.565], [11.69, 7.036, 5.591], [2.486, 6.676, 2.458], [10.816, 11.63, 11.582], [2.13, 11.922, 12.454], [5.371, 6.375, 9.445], [9.267, 6.545, 5.84], [5.776, 12.726, 7.402], [8.814, 2.571, 8.051], [9.343, 14.077, 13.607], [9.596, 0.575, 11.386], [1.386, 8.884, 4.974], [2.804, 10.145, 3.561], [9.945, 9.061, 2.574], [5.853, 9.989, 9.297], [6.53, 5.418, 12.628], [9.568, 1.736, 2.842], [12.539, 10.318, 12.54], [10.659, 1.444, 0.81], [3.426, 4.163, 13.986], [8.893, 7.173, 3.518], [10.628, 4.057, 8.401], [7.22, 7.633, 6.291], [4.515, 9.102, 13.882], [11.532, 8.424, 13.646], [1.926, 0.827, 12.884], [9.532, 9.703, 8.442], [9.026, 10.184, 0.752], [8.39, 3.801, 3.077], [11.72, 9.439, 5.494], [6.994, 13.127, 1.772], [9.065, 11.341, 10.03], [4.247, 12.604, 4.197], [10.703, 6.391, 7.926], [3.825, 7.685, 12.152], [7.402, 9.653, 7.489], [10.228, 11.927, 13.826], [0.465, 6.981, 13.643], [1.524, 7.906, 11.847], [4.287, 8.368, 9.952], [9.155, 2.933, 11.275], [8.882, 4.253, 5.324], [2.128, 8.596, 8.925], [2.92, 8.836, 1.554], [0.714, 10.144, 11.627]]}}, "structure_relaxed_by_dft": {"cubic_cell_side_angstrom": 14.158, "positions_angstrom": {"Se": [[8.115, 3.754, 13.227], [1.417, 13.241, 0.209], [11.497, 10.522, 7.544], [12.464, 11.714, 0.386], [9.934, 0.553, 7.974], [4.941, 10.442, 4.452], [4.044, 5.481, 3.449], [0.931, 10.526, 9.416], [12.483, 6.515, 12.941], [11.766, 13.781, 11.173], [9.293, 5.658, 1.993], [5.958, 5.977, 7.351], [7.178, 10.79, 11.168], [2.587, 8.035, 6.809], [6.698, 7.614, 4.164], [12.403, 3.253, 7.253], [2.352, 13.756, 11.085], [2.068, 12.295, 3.802], [7.5, 2.821, 6.29], [11.32, 3.544, 14.038], [6.351, 3.041, 2.48], [7.504, 3.082, 9.839], [4.904, 14.08, 5.854], [4.26, 11.26, 12.943], [7.576, 11.613, 6.41], [6.966, 10.929, 1.462], [1.059, 6.874, 9.957], [9.299, 8.597, 13.316], [4.327, 11.365, 8.383], [0.292, 2.398, 12.439], [12.759, 0.663, 1.208], [8.592, 13.931, 3.365], [3.661, 1.913, 13.978], [12.129, 5.38, 4.139], [11.413, 1.691, 4.245], [7.254, 6.678, 10.963], [13.893, 10.384, 5.139], [0.694, 9.081, 0.748], [10.032, 7.781, 9.641], [0.815, 6.943, 3.957], [6.272, 6.498, 0.596], [4.854, 13.621, 2.233], [0.313, 3.785, 1.941], [4.15, 4.578, 10.082], [11.932, 8.229, 1.817], [6.43, 14.121, 9.161], [12.955, 6.893, 7.539], [10.333, 10.653, 4.27], [7.13, 0.202, 13.991], [11.112, 4.047, 10.661]], "Si": [[4.258, 5.399, 12.232], [11.18, 3.63, 5.356], [13.384, 2.633, 0.295], [1.541, 5.317, 0.75], [8.648, 13.675, 9.577], [5.085, 4.764, 1.554], [11.746, 7.08, 5.625], [2.486, 6.757, 2.375], [10.874, 11.678, 11.679], [2.138, 11.957, 12.564], [5.401, 6.42, 9.534], [9.301, 6.602, 5.85], [5.853, 12.73, 7.436], [8.851, 2.586, 8.093], [9.382, 0.024, 13.698], [9.652, 0.572, 11.468], [1.446, 8.871, 4.991], [2.842, 10.118, 3.533], [10.012, 9.152, 2.577], [5.9, 10.029, 9.398], [6.529, 5.406, 12.706], [9.601, 1.823, 2.821], [12.629, 10.369, 12.637], [10.671, 1.525, 0.777], [3.428, 4.19, 14.042], [8.9, 7.305, 3.556], [10.642, 4.085, 8.432], [7.254, 7.626, 6.406], [4.717, 9.163, 14.016], [11.59, 8.49, 13.691], [1.891, 0.813, 12.965], [9.595, 9.752, 8.515], [9.06, 10.305, 0.77], [8.404, 3.869, 3.101], [11.825, 9.48, 5.519], [7.056, 13.236, 1.789], [9.135, 11.408, 10.11], [4.303, 12.602, 4.193], [10.764, 6.423, 7.981], [3.852, 7.789, 12.278], [7.45, 9.648, 7.602], [10.268, 12.026, 13.912], [0.45, 7.04, 13.694], [1.557, 7.95, 11.918], [4.323, 8.409, 10.054], [9.19, 2.928, 11.343], [8.936, 4.31, 5.344], [2.185, 8.631, 8.992], [2.942, 8.896, 1.443], [0.737, 10.188, 11.74]]}}, "run_times": ["melt and quench on a learned NEP in LAMMPS, and an anneal on PET-MAD-S 1.6, 6 runs (100 atoms): 716 to 774 s each on 4 vCPUs (Intel Xeon).", "r²SCAN+rVV10 relaxation in VASP, 6 runs (100 atoms): 375 to 1,194 s each on 16 vCPUs (AMD EPYC, Intel Xeon).", "r²SCAN response to a field in VASP, 4 runs (100 atoms): 1,224 to 2,171 s each on 16 vCPUs (AMD EPYC, Intel Xeon).", "r²SCAN+rVV10 force constants in VASP, 4 runs (100 atoms): 396 to 825 s each on 16 vCPUs (Intel Xeon).", "r²SCAN+rVV10 elastic constants in VASP, 6 runs (100 atoms): 551 to 1,313 s each on 16 vCPUs (AMD EPYC, Intel Xeon).", "HSE06 levels in VASP, 4 runs (100 atoms): 83 to 147 s each on 16 vCPUs (AMD EPYC, Intel Xeon).", "r²SCAN optical spectrum in VASP, 4 runs (100 atoms): 344 to 493 s each on 16 vCPUs (AMD EPYC, Intel Xeon)."]}